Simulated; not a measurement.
{"formula": "CaCePa2O8", "space_group": "I-4m2", "property": "elastic stiffness", "method": {"name": "r²SCAN, from the stresses under strains of about 1% with the atoms relaxed, at 0 K", "program": "dft", "known_error": "In our tests of r²SCAN on semiconductors and insulators without moments, the bulk modulus was typically 6% from the measured one (167 crystals), and the shear modulus 4%, mostly too high (57), but no tested crystal had Pa."}, "notes": ["The constants are the independent ones, in Voigt's notation, with x along a and y in the plane of a and b.", "The first three moduli are a polycrystal's, as Hill's means of Reuss's and Voigt's bounds, and they give the sound speeds and the Debye temperature. The hydrostatic bulk modulus is a single crystal's, in the limit of zero pressure. The minimum conductivity is Cahill's estimate of what vibrations alone would carry in the same solid fully disordered, at high temperature, and isn't the crystal's.", "An elastically stable crystal can still have unstable vibrations.", "The values leave out spin–orbit coupling.", "The remaining notes are on the crystal's structure and ground state.", "Few compounds of Pa have been made, so a missing competing phase is likelier than usual.", "Where empty 5f levels set the gap, that in r²SCAN can be far narrower than a hybrid functional's, and we haven't tested it against measurement."], "values": {"bulk_modulus_GPa": 196, "shear_modulus_GPa": 77.1, "young_modulus_GPa": 205, "poisson_ratio": 0.33, "elastically_stable": true, "elastic_constants_GPa": {"C11": 367, "C12": 104, "C13": 106, "C33": 395, "C44": 54.7, "C66": 46.9}, "density_g_per_cm3": 8.16, "hydrostatic_bulk_modulus_GPa": 196, "bulk_modulus_bounds_GPa": [196, 196], "shear_modulus_bounds_GPa": [68.8, 85.5], "universal_anisotropy_index": 1.2, "bulk_over_shear_modulus": 2.54, "young_moduli_along_x_y_z_GPa": [322, 322, 347], "linear_compressibilities_along_x_y_z_per_TPa": [1.76, 1.76, 1.58], "longitudinal_sound_speed_km_per_s": 6.05, "transverse_sound_speed_km_per_s": 3.07, "mean_sound_speed_km_per_s": 3.45, "debye_temperature_K": 436, "minimum_lattice_thermal_conductivity_W_per_m_K": 1.2}, "structure": {"cell": {"a": 5.403, "c": 10.734}, "sites": [["Ca", "2a", 0, 0, 0], ["Ce", "2c", 0, 0.5, 0.25], ["Pa", "2b", 0, 0, 0.5], ["Pa", "2d", 0, 0.5, 0.75], ["O", "16j", 0.2364, 0.2453, 0.6272]], "relaxed_in": "r²SCAN", "starting_structure": "a calculated one from the Alexandria database"}, "ground_state": {"method": "r²SCAN", "program": "dft", "energy_above_hull_meV_per_atom": 0, "magnetic_order": "none"}, "run_times": {"this_property": ["r²SCAN relaxation in a fixed cell for the elastic constants, 4 runs (12 atoms, 147 k-points): from 17 s (4 steps) to 22 s (5 steps) on 16 vCPUs (Intel Xeon), summing to 78 s."]}}